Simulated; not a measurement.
{"series": "Knocking O off bare bixbyite Y₂O₃(111), from atom 117", "what_changes": "the kick's angle from the normal, at one azimuth", "about": "These values are gathered from the members' own records, and the series may have further members that aren't given here. A pair of members is compared in the methods that have both. The methods disagree on it if two put it in opposite orders, each by more than any stated margin, and it's otherwise too close to tell if one is within that margin. Signs are counted likewise. A percentage is null where the mean size is within the margin. Agreement between methods doesn't show that they're right.", "quantities": [{"quantity": "the least kick that takes it off, in eV", "methods_and_checks": ["Molecular dynamics in r²SCAN in VASP, on few k-points, with each threshold found to within 3%. Where surfaces are compared, each has one site, chosen for its few bonds to the host, and beside a foreign atom if any is. It needn't be the easiest site. A group's atoms all get the same velocity, and the threshold for a recoil of just one of them could be quite different. A sample was searched again in other functionals. Three thresholds in r²SCAN were checked against electron-beam damage. A threshold's largest part is the energy to free an atom, which was checked by 24 elements' cohesive energies, without zero-point or spin–orbit terms. In r²SCAN those are a mean of 0.36 eV (6%) off, and the differences between elements 0.51 eV (25%), of which 94% have the right sign. The three thresholds meet the marks that were set beforehand, and those differences miss theirs, of 20%. Neither check has a surface of this sort, so it's unchecked."], "members": [{"member": "0°", "r²SCAN": 9.89}, {"member": "25°", "note": "After a weaker kick it comes back while moving fast sideways, and might then bounce off.", "r²SCAN": 12.2}, {"member": "50°", "note": "After a weaker kick it comes back while moving fast sideways, and might then bounce off.", "r²SCAN": 16.0}]}, {"quantity": "the frozen removal energy, in eV", "methods_and_checks": ["In VASP, on few k-points. The energy to take the kicked atoms far away with every atom frozen, theirs and the slab's, as single points on the r²SCAN structure. The slab and the free atoms are each neutral, and each the lowest that a few starting spins led to. The other methods start from r²SCAN's electronic states, and only rVV10 has long-range dispersion. Nothing relaxes, so it's more than a desorption energy. It can't be measured."], "members": [{"member": "0°", "r²SCAN": 9.56, "r²SCAN+rVV10": 9.62, "PBEsol": 9.88, "RPBE": 9.03, "HSE06": 9.27}, {"member": "25°", "r²SCAN": 9.56, "r²SCAN+rVV10": 9.62, "PBEsol": 9.88, "RPBE": 9.03, "HSE06": 9.27}, {"member": "50°", "r²SCAN": 9.56, "r²SCAN+rVV10": 9.62, "PBEsol": 9.88, "RPBE": 9.03, "HSE06": 9.27}], "agreement": {"margin": 0.1, "all methods": {"on_each_member's_sign": {"agree": 3, "disagree": 0}, "on_each_pair's_order": {"agree": 0, "disagree": 0, "too_close_to_tell": 3}}, "r²SCAN+rVV10 against r²SCAN": {"on_each_member's_sign": {"agree": 3, "disagree": 0}, "on_each_pair's_order": {"agree": 0, "disagree": 0, "too_close_to_tell": 3}, "mean_difference": 0.06, "mean_absolute_difference_as_percent_of_the_mean_size": 0.6, "mean_absolute_difference_in_changes_between_members_as_percent_of_their_mean_size": null}, "PBEsol against r²SCAN": {"on_each_member's_sign": {"agree": 3, "disagree": 0}, "on_each_pair's_order": {"agree": 0, "disagree": 0, "too_close_to_tell": 3}, "mean_difference": 0.32, "mean_absolute_difference_as_percent_of_the_mean_size": 3.3, "mean_absolute_difference_in_changes_between_members_as_percent_of_their_mean_size": null}, "RPBE against r²SCAN": {"on_each_member's_sign": {"agree": 3, "disagree": 0}, "on_each_pair's_order": {"agree": 0, "disagree": 0, "too_close_to_tell": 3}, "mean_difference": -0.53, "mean_absolute_difference_as_percent_of_the_mean_size": 5.5, "mean_absolute_difference_in_changes_between_members_as_percent_of_their_mean_size": null}, "HSE06 against r²SCAN": {"on_each_member's_sign": {"agree": 3, "disagree": 0}, "on_each_pair's_order": {"agree": 0, "disagree": 0, "too_close_to_tell": 3}, "mean_difference": -0.29, "mean_absolute_difference_as_percent_of_the_mean_size": 3.0, "mean_absolute_difference_in_changes_between_members_as_percent_of_their_mean_size": null}}}]}